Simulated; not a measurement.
{"formula": "KPdF4", "space_group": "Cmcm", "property": "orbital make-up of the electronic states", "method": {"name": "r²SCAN, with Löwdin's projections of the states", "program": "our DFT code", "known_error": "In our tests on 61 crystals, our DFT code and VASP agreed within 0.05 eV on a centre and 1 point on a share nine times in ten, but another choice of orbitals often changes a share by 10 to 60% of itself, and typically moves a centre by 0.1 eV, or by 0.3 for an early metal's d and 0.7 for a metal's p."}, "notes": ["Our DFT code projects the states on free atoms' orbitals, made orthogonal by Löwdin's method, and our own script averages over energy, so counts and shares are approximate.", "A shell's centre is the mean energy of the middle 80% of its filled states, over all its element's atoms, and its marks are the means around their 10% and 90% points. Its count includes its share of the bonds, so a formally empty shell has one too.", "What a shell has below the lowest energy that is counted, as in the 2s bands of N, O and F, is left out, so its count can be short.", "Energies are from the valence-band top, and states are counted down to −12 eV, or −17 for K 3p. A shell may have gaps between its marks, so its centre is a mean and needn't be a level. Weight in a distant band can pull a mark far out, and the centre too.", "The shares of the highest filled and the lowest empty state are means over any states that are degenerate with them. Those within 0.3 eV can differ, since a flatter band nearby can outweigh that state.", "The rest of the states lies in shells that aren't named, such as most elements' outer s, or in no orbital, as between the atoms. Most metals' empty p shells aren't projected on, so their neighbours' counts and shares take in part of that weight.", "The remaining notes are on the crystal's structure and ground state.", "r²SCAN can choose the wrong magnetic order, or give one to a crystal that really has none."], "caution": "The crystal's structure or ground state is in some doubt; see the notes after the results.", "structure": {"cell": {"a": 4.176, "b": 11.697, "c": 7.846}, "sites": [["K", "4c", 0, 0.2841, 0.25], ["Pd", "4a", 0, 0, 0], ["F", "4b", 0, 0.5, 0], ["F", "4c", 0, 0.0488, 0.25], ["F", "8f", 0, 0.1604, 0.5541]], "relaxed_in": "r²SCAN", "starting_structure": "a calculated one from the Open Quantum Materials Database"}, "values": {"filled_shells": {"K 3p": {"electrons_per_atom": 6.0, "centre_eV": -11.42, "lower_mark_eV": -11.5, "upper_mark_eV": -11.4}, "Pd 4d": {"electrons_per_atom": 7.9, "centre_eV": -3.11, "lower_mark_eV": -6.3, "upper_mark_eV": -0.9}, "F 2p": {"electrons_per_atom": 5.6, "centre_eV": -4.0, "lower_mark_eV": -6.1, "upper_mark_eV": -1.9}}, "shares_within_0.3_eV_of_the_valence_band_top_percent": {"Pd 4d": 59, "F 2p": 36, "the rest": 5}, "shares_within_0.3_eV_of_the_conduction_band_bottom_percent": {"Pd 4d": 67, "F 2p": 25, "the rest": 8}, "shares_of_the_highest_filled_state_percent": {"Pd 4d": 57, "F 2p": 39, "the rest": 4}, "shares_of_the_lowest_empty_state_percent": {"Pd 4d": 68, "F 2p": 23, "the rest": 9}}, "ground_state": {"method": "r²SCAN", "program": "our DFT code", "energy_above_hull_meV_per_atom": 23, "magnetic_order": "antiferromagnetic"}, "notes_on_the_results": {"notes": ["The highest energy at which K 3p holds most of the states is −11.33 eV, and the next band begins 3.95 eV above that.", "The remaining notes are on the crystal's structure and ground state.", "Without a U, the gap in r²SCAN of a compound with moments on an open d shell can be several times too narrow."]}, "run_times": {"this_property": ["Our DFT code, r²SCAN single point with density of states (24 atoms, 80 k-points, 490-point k-mesh for the density of states, spin-polarised): 1.7 min on 16 vCPUs (Intel Xeon)."]}}